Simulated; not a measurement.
{"formula": "GaHfS", "space_group": "P4/nmm", "property": "orbital make-up of the electronic states", "method": {"name": "r²SCAN, with Löwdin's projections of the states", "program": "our DFT code", "known_error": "In our tests on 61 crystals, our DFT code and VASP agreed within 0.05 eV on a centre and 1 point on a share nine times in ten, but another choice of orbitals often changes a share by 10 to 60% of itself, and typically moves a centre by 0.1 eV, or by 0.3 for an early metal's d and 0.7 for a metal's p."}, "notes": ["Our DFT code projects the states on free atoms' orbitals, made orthogonal by Löwdin's method, and our own script averages over energy, so counts and shares are approximate.", "A shell's centre is the mean energy of the middle 80% of its filled states, over all its element's atoms, and its marks are the means around their 10% and 90% points. Its count includes its share of the bonds, so a formally empty shell has one too.", "Energies are from the Fermi level, and states are counted down to −17 eV. A shell may have gaps between its marks, so its centre is a mean and needn't be a level. Weight in a distant band can pull a mark far out, and the centre too.", "Densities of states are of both spins, and are converged to about 5%, except beside narrow peaks and in dips. Those at the Fermi level are averaged over about 0.1 eV, so beside a steep edge they take in its tail.", "The rest of the states lies in shells that aren't named, such as most elements' outer s, or in no orbital, as between the atoms. Most metals' empty p shells aren't projected on, so their neighbours' counts and shares take in part of that weight.", "These states are calculated without spin–orbit coupling, which would split Hf 5d."], "values": {"filled_shells": {"Ga 4s": {"electrons_per_atom": 1.0, "centre_eV": -6.43, "lower_mark_eV": -9.9, "upper_mark_eV": -2.4}, "Ga 4p": {"electrons_per_atom": 2.2, "centre_eV": -3.1, "lower_mark_eV": null, "upper_mark_eV": -0.5}, "Hf 5d": {"electrons_per_atom": 2.9, "centre_eV": null, "lower_mark_eV": null, "upper_mark_eV": -0.4}, "S 3p": {"electrons_per_atom": 4.6, "centre_eV": -4.51, "lower_mark_eV": -6.5, "upper_mark_eV": -2.4}}, "states_at_the_fermi_level_per_eV_per_atom": 0.36, "mean_states_per_eV_per_atom_in_ranges_from_the_fermi_level": {"−1.5 to 0 eV": 0.54, "−0.3 to 0 eV": 0.45, "0 to 0.3 eV": 0.22, "0 to 1.5 eV": 0.22}, "shares_at_the_fermi_level_percent": {"Hf 5d": 52, "Ga 4p": 35, "S 3p": 6, "Ga 4s": 3, "the rest": 3}, "states_at_the_fermi_level_per_eV_per_atom_of_its_element": {"Ga 4s": 0.027, "Ga 4p": 0.38, "Hf 5d": 0.56, "S 3p": 0.068}}, "structure": {"origin_choice": 2, "cell": {"a": 3.559, "c": 8.231}, "sites": [["Ga", "2a", 0.75, 0.25, 0], ["Hf", "2c", 0.25, 0.25, 0.2827], ["S", "2c", 0.25, 0.25, 0.617]], "relaxed_in": "r²SCAN", "starting_structure": "a calculated one from the Alexandria database"}, "ground_state": {"method": "r²SCAN", "program": "our DFT code", "energy_above_hull_meV_per_atom": 30, "magnetic_order": "none"}, "notes_on_the_results": {"notes": ["Part of Hf 5d lies far down, among the s bands, which pull its lower mark down to −9.7 eV, and can pull its centre too, which comes out at −3.17 eV, so neither is given as a value.", "Part of Ga 4p lies far down, among the s bands, which pull its lower mark down to −8.4 eV, so that isn't given as a value.", "Within 1.5 eV of the Fermi level the density of states, per eV and atom and averaged over about 0.1 eV, is highest (0.82) at −0.80 eV. It stays above half of that from −1.23 to −0.08 eV. Within 1.5 eV of the Fermi level it is lowest (0.18) at +0.60 eV."]}, "run_times": {"this_property": ["Our DFT code, r²SCAN single point with density of states (6 atoms, 500 k-points, 2,592-point k-mesh for the density of states): 30 s on 4 vCPUs (AMD EPYC)."]}}